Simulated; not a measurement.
{"formula": "Zr2Mn3Fe", "space_group": "C2", "property": "altermagnetism and spin splitting", "method": {"name": "r²SCAN", "program": "dft", "known_error": "Its classing of a given order agreed with a second analysis for all 137 antiferromagnets in our tests, so it is as sure as the calculated order and structure."}, "notes": ["The remaining notes are on the crystal's structure and ground state.", "r²SCAN puts the magnetic metals Cr, Fe and Co too low in energy beside many of their compounds, so one that has been made can seem unstable, most of all where that element is among its competing phases.", "r²SCAN can give a metal moments that are too large, or that the real one lacks, and can choose the wrong order.", "r²SCAN's large moments on Mn made several metals' volumes over 5% too large in our tests."], "caution": "The crystal's structure or ground state is in some doubt; see the notes after the results.", "values": {"is_altermagnet": false, "largest_spin_moment_within_a_sphere_μB": 3.11}, "structure": {"cell": {"a": 8.918, "b": 5.068, "c": 5.146, "beta": 124.9}, "sites": [["Zr", "4c", 0.1272, 0, 0.8762], ["Mn", "2a", 0, 0.4843, 0], ["Mn", "4c", 0.2473, 0.7112, 0.496], ["Fe", "2b", 0, 0.4713, 0.5]], "relaxed_in": "r²SCAN", "starting_structure": "a calculated one from the Alexandria database"}, "ground_state": {"method": "r²SCAN", "program": "dft", "energy_above_hull_meV_per_atom": 74, "magnetic_order": "antiferromagnetic"}, "notes_on_the_results": {"notes": ["In the calculated order, spins are opposed in all of the Mn1–Mn2 pairs at 2.50 Å and in all of the Fe–Mn2 pairs at 2.53 Å. An element's sites are numbered as they come in the structure. The real crystal's pattern can be another.", "It isn't an altermagnet, since a translation takes one spin's atoms to the other's, which makes the two spins' bands the same at every k-point. None of the orders that were searched is one.", "The remaining notes are on the crystal's structure and ground state.", "The crystal's relaxation began in space group R-3m with 6 atoms in the primitive cell, and didn't keep that symmetry.", "Against the structure on which the magnetic orders were first compared, the lowest one's relaxation strains the crystal by up to 2.9% and shifts atoms by up to 0.11 Å."]}}